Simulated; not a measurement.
{"material": "amorphous Sn₆₃Zn₃₇ oxide", "nominal_atomic_percent": {"O": 61.98, "Sn": 23.95, "Zn": 14.07}, "how_its_cells_were_made": "The learned potential PET-MAD-S 1.6 cooled 6 melts of about 100 atoms (starting temperature 3300 to 3400 K) at 72 to 76 K/ps, with its pressure corrected to DFT's, to 45% of their starting temperature, and then to 300 K in a few ps. VASP, in r²SCAN+rVV10 without spin, then relaxed each glass's atoms and volume at 0 K. Springs kept the hot anions from pairing. So fast a quench leaves more disorder than a real glass has, and the composition may really crystallise or unmix.", "cell": "Number 1 of 6. One cell's values scatter about the glass's.", "atoms_in_the_cell": {"O": 62, "Sn": 24, "Zn": 14}, "structure": {"method": "A learned potential's quench, last relaxed in r²SCAN+rVV10 by our DFT code.", "cubic_cell_side_angstrom": 10.846, "positions_angstrom": {"O": [[10.64, 3.76, 7.26], [6.28, 5.45, 6.55], [8.68, 4.93, 9.74], [10.52, 4.27, 4.24], [9.72, 5.15, 2.0], [1.37, 8.3, 5.45], [10.27, 8.19, 2.68], [7.9, 8.29, 6.14], [6.35, 7.11, 4.45], [5.01, 1.22, 0.11], [4.69, 4.11, 8.01], [9.83, 1.88, 2.52], [8.62, 5.89, 7.45], [6.03, 6.36, 9.21], [1.14, 6.67, 1.46], [7.58, 4.9, 3.97], [4.29, 9.18, 4.64], [8.42, 2.17, 4.86], [2.18, 8.94, 3.1], [3.04, 10.74, 9.59], [6.39, 6.08, 1.28], [5.91, 0.9, 8.23], [3.76, 6.45, 6.06], [1.68, 5.88, 4.17], [1.97, 3.53, 1.82], [6.69, 0.15, 5.19], [2.49, 8.48, 0.21], [7.8, 3.13, 7.56], [6.93, 1.65, 2.73], [2.25, 0.42, 4.8], [2.65, 3.64, 5.86], [10.79, 9.9, 0.25], [3.52, 1.33, 7.6], [2.53, 9.6, 7.23], [8.43, 7.56, 0.36], [7.71, 9.26, 3.67], [8.1, 1.38, 10.63], [5.2, 9.26, 9.73], [0.7, 1.11, 7.27], [4.87, 9.77, 2.02], [3.39, 5.52, 0.29], [0.2, 1.82, 10.31], [8.76, 10.53, 1.83], [5.05, 3.5, 1.55], [7.89, 3.72, 1.44], [8.52, 0.61, 7.4], [2.56, 0.31, 1.47], [5.4, 8.87, 7.09], [10.02, 10.49, 4.82], [10.71, 9.23, 7.34], [2.9, 7.14, 8.61], [0.21, 7.35, 9.28], [0.84, 4.95, 9.85], [6.15, 3.54, 9.96], [0.73, 6.08, 7.01], [5.3, 2.53, 5.75], [4.77, 4.37, 4.07], [3.98, 1.61, 3.27], [2.91, 2.63, 10.18], [8.17, 9.3, 9.16], [3.95, 6.66, 2.91], [9.64, 6.76, 4.77]], "Sn": [[4.5, 4.51, 6.05], [8.9, 3.5, 3.28], [6.25, 9.03, 5.17], [3.0, 7.54, 4.48], [3.96, 9.97, 0.3], [9.86, 0.9, 0.73], [4.26, 10.24, 8.05], [3.43, 2.23, 1.36], [3.47, 10.52, 3.29], [0.92, 4.55, 5.74], [10.8, 6.25, 3.19], [1.99, 6.59, 10.33], [4.56, 2.37, 9.04], [7.0, 1.68, 6.47], [1.01, 8.79, 1.54], [0.91, 10.41, 6.0], [1.4, 7.92, 7.49], [5.75, 5.77, 3.12], [10.29, 5.38, 8.47], [8.36, 0.44, 3.69], [8.28, 5.57, 0.72], [7.88, 6.26, 5.59], [7.0, 4.75, 8.37], [6.61, 2.31, 0.82]], "Zn": [[9.77, 8.62, 9.99], [4.7, 7.09, 7.77], [9.54, 8.67, 4.62], [2.77, 5.27, 2.17], [5.57, 2.57, 3.75], [1.14, 3.42, 0.06], [7.54, 0.3, 9.17], [9.85, 2.03, 7.37], [6.77, 8.09, 9.71], [1.62, 1.09, 9.0], [8.82, 9.51, 7.29], [8.34, 8.67, 1.93], [3.23, 1.78, 5.73], [5.16, 5.14, 10.78]]}}, "density": {"method": "The volume that VASP's r²SCAN+rVV10 gave after the learned potential's quench.", "known_error": "It was 4% from the measured density (root mean square) in 45 oxide glasses and dense films.", "g_per_cm3": 6.19}, "thermal_conductivity": {"method": "Calculated by the harmonic theory of Allen and Feldman, in r²SCAN+rVV10 without spin, by our plane-wave PAW DFT code. That relaxed the cell's atoms again at its volume, to 0.003 eV/Å, and found its force constants by perturbation theory, at 500 eV and Γ. They were interpolated to 4×4×4 wavevectors, with the long-ranged forces of the Born charges. A mode's diffusivity sums its couplings to the others by the heat flux, and we gave that sum's delta function a Gaussian's standard deviation of 1 meV, which is four spacings of the lower half of the modes. The modes have Bose–Einstein statistics, and the structure is frozen at every temperature. Anharmonicity, the long free paths of sound waves, any electrons' heat and a film's interfaces are left out.", "known_error": "It usually reads low, and it failed its check on films. For about 55 bulk oxide glasses at room temperature, it gave a median 0.8 of the measured value, and 0.65 to 1.1 for eight in ten. About a quarter of those were measured as diffusivities, which we multiplied by our own heat capacities. For 19 oxide and nitride films the median was 0.8 too, but that range was 0.5 to 1.6, and it predicted the changes between one laboratory's films no better than assuming none. In–Zn and In–Ga–Zn oxides read 0.45 to 0.75, and no oxide of Hf or Zr could be checked. Other temperatures are nearly unchecked, and the cold values can be much lower still, as Si₃N₄'s was at 100 K.", "at_300_k_w_per_m_k": 0.807, "along_x_y_and_z_at_300_k_w_per_m_k": [0.752, 0.856, 0.813], "by_temperature_w_per_m_k": {"100 K": 0.45, "150 K": 0.594, "200 K": 0.692, "250 K": 0.76, "300 K": 0.807, "400 K": 0.864, "500 K": 0.896, "600 K": 0.914}}, "dielectric_response": {"method": "Perturbation theory in r²SCAN+rVV10 by our DFT code, on a shifted 2×2×2 mesh, with the ions' part from the harmonic modes at Γ. One soft mode can dominate that part in a cell.", "known_error": "These weren't themselves checked against measurements. In 356 oxide cells both constants were a median 2% above those of a method in VASP, whose static constant erred by about 25% against measured oxides. That one was 1.6 to 1.8 times too high for five of nine films with much La or Zr, and only 0.4 to 0.6 of the four highest measured constants, those of Nb₂O₅, SrTa₂O₆, LaLuO₃ and a bismuth borate.", "electronic_dielectric_constant": 4.15, "static_dielectric_constant": 13.7, "mean_born_charges_e": {"O": -2.06, "Sn": 4.04, "Zn": 2.19}}, "run_times": ["r²SCAN+rVV10 relaxation, perturbation theory with a field and Allen–Feldman sums in our DFT code (100 atoms): 654 s on 16 vCPUs (AMD EPYC)."]}